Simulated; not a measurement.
{"title": "HF breaking the Si–O back bond of (*O)₂SiF₂, with a neighbouring group of the surface as the proton's relay, on α-quartz SiO₂(0001) with 9.7 geminal silanols per nm²", "sort": "cleavage of a back bond", "process": "chemical etching, by neutral molecules or atoms in a vacuum, with no ions, light or solvent", "equation": "(*O)₂SiF₂ + HF(g) → (*O)SiF₃ + *OH", "notation": "A star marks an atom that is bound to the rest of the solid, a dot a dangling bond, and (g) one molecule or atom in the gas.", "surface": "α-quartz SiO₂(0001) with 9.7 geminal silanols per nm². On the reacting Si atom, F and F took the place of OH and OH.", "molecules": ["HF, hydrogen fluoride"], "series": [{"series": "A molecule breaks one of a surface atom's bonds (the etchant: HF; the surface: α-quartz SiO₂(0001) with 9.7 geminal silanols per nm²; the site: 1; the bond: to *O (a back bond); the atom's end groups: F₂; the atom's bonds to the solid: 2)", "what_changes": "the proton's relay", "here": "a group of the surface"}, {"series": "A molecule breaks one of a surface atom's bonds (the etchant: HF; the proton's relay: a group of the surface; the surface: α-quartz SiO₂(0001) with 9.7 geminal silanols per nm²; the site: 1; the bond: to *O (a back bond); the atom's bonds to the solid: 2)", "what_changes": "the atom's end groups", "here": "F₂"}, {"series": "A molecule breaks one of a surface atom's bonds (the etchant: HF; the proton's relay: a group of the surface; the atom's end groups: F₂; the atom's bonds to the solid: 2; the kind of bond: one to the solid)", "what_changes": "the surface and its site", "here": "α-quartz SiO₂(0001) with 9.7 geminal silanols per nm²; site 1; (*O)₂SiF₂; bond to *O (a back bond)"}, {"series": "A molecule breaks one of a surface atom's bonds (the etchant: HF; the proton's relay: a group of the surface; the surface: α-quartz SiO₂(0001) with 9.7 geminal silanols per nm²; the site: 1; the atom's end groups at first: F₂; the kind of bond: one to the solid; the earlier steps' gas: HF)", "what_changes": "the number of earlier steps on that atom", "here": "0, (*O)₂SiF₂, bond to *O (a back bond)"}], "method": {"slab": "The slab was cut from the bulk crystal, with five planes of Si. Its lowest layers are held at the bulk's places, and their cut bonds are capped with OH. Its top was annealed with the learned potential PET-MAD-S 1.6, and r²SCAN+rVV10 then chose among several forms. For this record DFT relaxed all but the 56 held atoms of the slab's 145 (Si₃₅H₂₆O₈₂F₂), in a periodic cell of 12.88 by 12.88 Å at 120° (1.44 nm²) that is 25 Å high.", "dft": "Plane-wave PAW DFT, with a cutoff of 570 eV (around which the plane waves fade out), the Γ point alone, Gaussian smearing of 0.01 eV and a dipole correction. Each gas is one molecule in a box, at the same cutoff. Structures were converged on r²SCAN+rVV10's own forces, to 0.03 eV/Å unless a doubt says otherwise, by our optimiser, in which a learned potential only chooses the next point. Each energy is then a single point with a search for lower electronic states, magnetic ones included. The values in HSE06-D3(BJ), rev-vdW-DF2, RPBE and ωB97M-V are such single points on r²SCAN+rVV10's structures, and not those methods' own minima or saddles. RPBE has no dispersion term, so can put a state that dispersion binds, as it does a large adsorbed molecule, far too high.", "search": "Paths were searched with the potential PET-MAD (PET-MAD-S 1.6, learned from r²SCAN without spin), with D3(BJ) added. From 4 choices of reacting atoms it relaxed 178 poses with the bonds half made, tried to climb from 7 of them to saddles, and drove the bonds from 16 other starts, and found 13 paths, repeats included. 7 of the lowest paths were then tried in DFT. The record gives one that runs downhill from the gas if there is one, and otherwise the lowest, preferring those without side reactions. Each saddle has a negative curvature in DFT, and was followed down on both sides. A lower path, or another reaction altogether, may exist. Any barrier between the gas and the path's start wasn't searched for in DFT. Beside those counts, a second search from 25 new starts, with another learned potential, offered DFT two further paths. The lowest product was also sought by a second search, from new starts. Paths were only sought at the bonds that have a relay nearby, but products at any of the site's like bonds. DFT also relaxed an adsorbed form that an earlier search had met on this surface, for this step or another. That gave the adsorbed complex.", "clusters": "A value “on a cluster” is the slab's in ωB97M-V, plus the named method's less ωB97M-V's on H9F3O3Si3, which is cut from each structure around the reacting atoms, with H on its 7 cut bonds. A gas is its own cluster. Those runs are the DFT code's, all-electron and scalar-relativistic, with the functionals in x2c-TZVPPall with added diffuse functions, and with no counterpoise correction. CCSD(T) is on restricted Hartree–Fock orbitals, with a frozen core and frozen natural orbitals, in x2c-TZVPPall, and MP2 adds the step to x2c-QZVPPall with diffuse functions, without extrapolating. Whatever the cluster leaves out, such as most of a molecule's binding by dispersion, stays the hybrid's. The lowest product has a cluster of its own, around its reacting atoms and any other changed bonds, which is cut from the surface before the step too. No test of that cut is given.", "zero_point_terms": "They are harmonic, from the vibrations of 11 atoms at and around the reacting bonds, with all the others held.", "warnings": "The optimiser's points go through the program's interface for dynamics, which can warn of a trajectory's energy whenever the search jumps to an unrelated structure. A real change of electronic state at a given structure shows against its single point, and is then listed as a doubt."}, "known_errors": ["Where 17 saddles from the same search were set against experiments, mostly for small molecules on silicon and metals, r²SCAN+rVV10's energy from the gas was off by 0.38 eV on average (70% of their mean size), and too low in 16. Against seven measured activation energies of eliminations from silanes, halodisilanes and germanes in the gas, r²SCAN+rVV10 with zero-point terms was off by 0.18 eV on average (8%), and missed our mark on the changes between like reactions (0.28 eV off, or about 100% of their mean size). On those molecules ωB97M-V (7%) and CCSD(T) (5%) met our marks. The highest step of one atom's removal didn't predict the measured activation energies of eight whole etches of Si and SiO₂, and missed our mark. Three of those, all by halogens or their atoms, had a stage for which no path to a stable product was found, and the other five were off by 0.8 eV on average (about 80%).", "In a random 44 steps with a whole barrier, a harder search from another seed moved that by a mean 0.04 eV (3%), and lowered no highest saddle by over 0.05 eV, but in two it found only a barrier 0.3 or 0.5 eV (5 or 48%) higher. Of eight with a partial or stray path, it lowered one by 1.05 eV (75% of those barriers' mean). Of 11 with no barrier, it gave a saddle in one. ", "Energies are electronic ones, extrapolated to no smearing, with no zero-point, thermal or entropy terms and no spin–orbit coupling. They hold for this slab and coverage, and the slab's size wasn't varied for this case."], "doubts": ["Some of these results are doubtful; see the notes after them."], "reacting_bonds": {"mechanism_searched": "The reacting Si atom gains F, and the O atom from which it parts gains H. The proton goes by way of a neighbouring group of the surface, which takes it and gives up one of its own.", "site_and_mechanism": "by a relay", "bonds_to_form": ["Si85–F146", "O132–H147", "O78–H138"], "bonds_to_break": ["F146–H147", "O132–H138", "Si85–O78"]}, "outcome": "One saddle was found on the path.", "values": [{"quantity": "barrier, for a later part of the step"}, {"quantity": "saddle's energy from the gas, for a later part of the step"}, {"quantity": "reverse barrier, for a part of the step"}, {"quantity": "adsorption energy", "definition": "The energy of the adsorbed complex less that of the reactants apart. It's negative where the gas binds, before it reacts. Only places near the reacting sites were searched.", "eV": {"r²SCAN+rVV10": -0.7, "CCSD(T) on a cluster": -0.63, "HSE06-D3(BJ)": -0.62, "rev-vdW-DF2": -0.62, "RPBE": -0.36, "ωB97M-V": -0.64}, "agreement": "The slab's 4 methods with dispersion agree on the sign, and span 0.08 eV, or 11% of r²SCAN+rVV10's value. RPBE, without dispersion, has the same sign as r²SCAN+rVV10.", "zero_point_term_to_add_eV": {"r²SCAN+rVV10": 0.08}}, {"quantity": "reaction energy", "definition": "The energy of the path's end less that of the reactants apart. It's negative where the step releases energy. The product is the minimum in which this path ends, and may not be the lowest.", "eV": {"r²SCAN+rVV10": -0.07, "CCSD(T) on a cluster": 0.02, "HSE06-D3(BJ)": 0.12, "rev-vdW-DF2": 0.11, "RPBE": 0.4, "ωB97M-V": 0.0}, "agreement": "The slab's 4 methods with dispersion disagree on the sign, and span 0.19 eV. RPBE, without dispersion, has the opposite sign to r²SCAN+rVV10.", "zero_point_term_to_add_eV": {"r²SCAN+rVV10": 0.1}}, {"quantity": "reaction energy to the lowest product found", "definition": "The same equation's energy, to the lowest product of a separate search over sites and conformers, which a learned potential proposed and DFT relaxed. No path to that product was calculated. This case's series take this value. Its route or site: by a relay. In it O77 is bonded to H142 and Si70; Si85 is bonded to F145, F146, O78 and F144; O136 is bonded to H147 and Si90; H142 is bonded to O77; F146 is bonded to Si85; H147 is bonded to O136.", "eV": {"r²SCAN+rVV10": -0.45, "CCSD(T) on a cluster": -0.3, "HSE06-D3(BJ)": -0.27, "rev-vdW-DF2": -0.29, "RPBE": 0.1, "ωB97M-V": -0.37}, "agreement": "The slab's 4 methods with dispersion agree on the sign, and span 0.18 eV, or 40% of r²SCAN+rVV10's value. RPBE, without dispersion, has the opposite sign to r²SCAN+rVV10."}], "notes": ["Where two minima follow each other on the path, the saddle between them wasn't located. They can differ in conformation or in bonding.", "Si85–O78 parted between intermediate 1 and the path's end, along a rough scan that rose by 0.04 eV at most and stayed below the highest saddle.", "No rate is given, since the barrier or the vibrations that were calculated don't support one."], "states": {"about": "All of these are r²SCAN+rVV10's, unless a key names another method. An atom's number is its place in the cell, and a bonded neighbour is any atom within about 1.3 times the sum of the covalent radii, which at a saddle can be a mere contact. Energies count from the surface before the step, with any arriving gas far away. An imaginary wavenumber is from DFT's curvature along a direction that the optimiser's model gave, so its size is a lower limit. Stiff vibrations are the harmonic ones above 1300 cm⁻¹, of the atoms around the reacting bonds alone. A slab's gap and edges are those of the whole thin slab at its k-points, surface states and underside included, so they aren't the material's own. Where a molecule has no bound empty level, its LUMO is a state of its box. The dipole is the whole cell's, and is positive where its positive end is on top.", "in_order": [{"state": "the surface before the step", "is": "a minimum", "lengths_Å": {"O78–H138": 3.27, "O132–H138": 0.96, "Si85–O78": 1.6}, "stiff_vibrations_per_cm": [3797], "bonded_neighbours_Å": {"O78": "Si85 1.60, Si66 1.63", "Si85": "F145 1.58, F144 1.58, O77 1.59, O78 1.60", "O132": "H138 0.96, Si86 1.63", "H138": "O132 0.96"}, "bader_charges_e": {"O78": -1.68, "Si85": 3.38, "O132": -1.46, "H138": 0.64}, "gap_eV": {"r²SCAN+rVV10": 6.24, "HSE06-D3(BJ)": 7.43}, "band_edges_from_the_vacuum_eV": {"r²SCAN+rVV10": {"highest_filled": -8.18, "lowest_empty": -1.93}, "HSE06-D3(BJ)": {"highest_filled": -9.1, "lowest_empty": -1.68}}, "dipole_e_Å": -0.08, "angles_deg": {"Si85–O78–Si66": 138}}, {"state": "the arriving gas", "is": "a molecule of HF", "lengths_Å": {"F146–H147": 0.92}, "stiff_vibrations_per_cm": [4095], "bonded_neighbours_Å": {"F146": "H147 0.92", "H147": "F146 0.92"}, "bader_charges_e": {"F146": -0.72, "H147": 0.72}, "homo_lumo_gap_eV": {"r²SCAN+rVV10": 9.73, "HSE06-D3(BJ)": 10.74}}, {"state": "the adsorbed complex", "is": "a minimum off the path, the lowest that was found with the gas whole, which may lie at another site", "energy_eV": -0.7, "lengths_Å": {"F146–H147": 0.95, "H147–O125": 1.68, "F146–H127": 1.87}, "stiff_vibrations_per_cm": [3385, 3790], "bonded_neighbours_Å": {"O125": "H131 0.97, Si91 1.64", "H127": "O121 0.97", "F146": "H147 0.95", "H147": "F146 0.95"}, "bader_charges_e": {"O125": -1.45, "H127": 0.65, "F146": -0.78, "H147": 0.75, "sum over the atoms from the gas": -0.03}, "gap_eV": {"r²SCAN+rVV10": 6.29, "HSE06-D3(BJ)": 7.48}, "dipole_e_Å": -0.14}, {"state": "the path's start", "is": "a minimum", "energy_eV": -0.12, "lengths_Å": {"Si85–F146": 1.79, "O132–H147": 1.1, "O78–H138": 3.23, "F146–H147": 1.23, "O132–H138": 1.02, "Si85–O78": 1.65}}, {"state": "the saddle", "is": "a saddle", "energy_eV": 0.47, "lengths_Å": {"Si85–F146": 1.66, "O132–H147": 1.0, "O78–H138": 1.82, "F146–H147": 1.58, "O132–H138": 1.0, "Si85–O78": 1.74}, "angles_deg": {"H147–F146–Si85": 127, "O78–Si85–F146": 87, "F146–H147–O132": 140, "H138–O132–H147": 100, "O132–H138–O78": 145, "Si85–O78–H138": 113}, "imaginary_wavenumber_per_cm": 212, "stiff_vibrations_per_cm": [1610, 3096, 3211], "bonded_neighbours_Å": {"O78": "Si66 1.62, Si85 1.74", "Si85": "O77 1.64, O78 1.74, F144 1.66, F145 1.66, F146 1.66", "O132": "H138 1.00, H147 1.00, Si86 1.73", "H138": "O132 1.00", "F146": "Si85 1.66", "H147": "O132 1.00"}, "bader_charges_e": {"O78": -1.65, "Si85": 3.39, "O132": -1.4, "H138": 0.68, "F146": -0.85, "H147": 0.7, "sum over the atoms from the gas": -0.15}, "gap_eV": {"r²SCAN+rVV10": 6.22, "HSE06-D3(BJ)": 7.42}, "dipole_e_Å": -0.11}, {"state": "intermediate 1", "is": "a minimum", "energy_eV": 0.01, "lengths_Å": {"Si85–F146": 1.59, "O132–H147": 0.96, "O78–H138": 1.0, "F146–H147": 2.16, "O132–H138": 1.73, "Si85–O78": 2.0}}, {"state": "the path's end", "is": "a minimum", "energy_eV": -0.07, "lengths_Å": {"Si85–F146": 1.57, "O132–H147": 0.96, "O78–H138": 0.97, "F146–H147": 2.06, "O132–H138": 2.24, "Si85–O78": 2.86}, "stiff_vibrations_per_cm": [3674, 3839], "bonded_neighbours_Å": {"O78": "H138 0.97, Si66 1.63", "Si85": "F144 1.57, F146 1.57, F145 1.58, O77 1.60", "O132": "H147 0.96, Si86 1.62", "H138": "O78 0.97", "F146": "Si85 1.57", "H147": "O132 0.96"}, "bader_charges_e": {"O78": -1.46, "Si85": 3.38, "O132": -1.45, "H138": 0.63, "F146": -0.86, "H147": 0.63, "sum over the atoms from the gas": -0.23}, "gap_eV": {"r²SCAN+rVV10": 6.28, "HSE06-D3(BJ)": 7.45}, "dipole_e_Å": 0.08}]}, "structures": {"about": "Positions in Å of the reacting groups and the atoms that hold them, with the vacuum along +z. The minima and saddles are r²SCAN+rVV10's. The slab is periodic in its plane, so two bonded atoms may be printed a cell apart.", "the path's start": "Si66 4.22 1.00 12.48; O77 1.53 -1.02 13.08; O78 3.85 0.19 13.83; Si85 2.50 -0.62 14.33; Si86 1.55 4.22 14.29; O132 2.41 3.00 15.09; H138 3.42 3.11 15.13; F144 2.18 -0.71 15.89; F145 3.31 -2.09 14.43; F146 1.61 0.93 14.40; H147 2.09 1.97 14.84", "the saddle": "Si66 4.17 1.05 12.53; O77 1.57 -1.03 13.10; O78 3.48 0.51 13.90; Si85 2.49 -0.82 14.44; Si86 1.45 4.06 14.21; O132 2.10 2.61 14.89; H138 2.88 2.12 14.48; F144 1.89 -2.00 15.43; F145 3.86 -1.74 14.39; F146 1.72 0.27 15.45; H147 1.57 1.83 15.23", "the path's end": "Si66 4.26 1.13 12.50; O77 1.39 -1.23 13.43; O78 3.87 0.37 13.89; Si85 1.84 -1.34 14.96; Si86 1.46 4.01 14.24; O132 1.99 2.64 14.91; H138 3.45 1.00 14.51; F144 0.92 -2.21 15.89; F145 3.27 -1.99 15.12; F146 1.86 0.07 15.67; H147 1.36 2.04 15.31"}, "notes_on_the_results": {"doubts": ["The path's start lies 0.58 eV above the adsorbed complex. No path up to it was converged, so a higher saddle may lie there.", "At the path's start F146–H147 parted already. No saddle was located for that, and one may lie higher."]}, "run_times": ["r²SCAN+rVV10 relaxation, with the learned potential PET-MAD choosing the steps, 14 runs (145 to 147 atoms): 50 to 156 s each on 16 vCPUs (AMD EPYC, Intel Xeon).", "r²SCAN+rVV10 single point, with a search for lower electronic states, 18 runs (145 to 147 atoms): 48 to 224 s each on 16 vCPUs (AMD EPYC, Intel Xeon).", "search for the lowest product with the learned potential PET-MAD and D3(BJ), 2 runs (147 atoms): 805 to 1,020 s each on 16 vCPUs (AMD EPYC).", "search for the step's paths with the learned potential PET-MAD and D3(BJ) (147 atoms): 7,301 s on 16 vCPUs (AMD EPYC).", "starts for a second search with the learned potential PET-MAD and D3(BJ) (147 atoms): 526 s on 8 vCPUs (Intel Xeon).", "searches for saddles and their ends with a learned potential, and not DFT (147 atoms): 197 s on one shared H100.", "single points on a second search's paths with the learned potential PET-MAD and D3(BJ) (147 atoms): 129 s on 4 vCPUs (Intel Xeon).", "r²SCAN+rVV10 relaxation of a molecule in the DFT code, with the learned potential PET-MAD choosing the steps (2 atoms): 11 s on 8 vCPUs (AMD EPYC).", "r²SCAN+rVV10 single point of a molecule in the DFT code, with a search for lower electronic states (2 atoms): 17 s on 8 vCPUs (AMD EPYC).", "r²SCAN+rVV10 search for saddles and their ends in the DFT code, with the learned potential PET-MAD choosing the steps (147 atoms): 1,423 s on 16 vCPUs (AMD EPYC).", "first guesses at the step's saddles with the learned potential PET-MAD and D3(BJ) (147 atoms): 549 s on 16 vCPUs (AMD EPYC).", "relaxations with a learned potential, and not DFT (147 atoms): 57 s on one shared H100.", "checks of the proposed structures with the learned potential PET-MAD and D3(BJ) (147 atoms): 25 s on 8 vCPUs (AMD EPYC).", "rev-vdW-DF2 single point, with a search for lower electronic states, 2 runs (145 to 147 atoms): 33 to 43 s each on 16 vCPUs (AMD EPYC).", "RPBE single point, with a search for lower electronic states, 2 runs (145 to 147 atoms): 23 to 52 s each on 16 vCPUs (AMD EPYC).", "HSE06-D3(BJ) single point, with a search for lower electronic states, 2 runs (145 to 147 atoms): 14 s each on one H200.", "ωB97M-V single point, with a search for lower electronic states, 2 runs (145 to 147 atoms): 25 to 30 s each on one H200.", "rev-vdW-DF2 single point of a molecule in the DFT code, with a search for lower electronic states (2 atoms): 9 s on 8 vCPUs (AMD EPYC).", "RPBE single point of a molecule in the DFT code, with a search for lower electronic states (2 atoms): 6 s on 8 vCPUs (AMD EPYC).", "HSE06-D3(BJ) single point of a molecule in the DFT code, with a search for lower electronic states (2 atoms): 12 s on 8 vCPUs (AMD EPYC).", "ωB97M-V single point of a molecule in the DFT code, with a search for lower electronic states (2 atoms): 30 s on 8 vCPUs (AMD EPYC).", "rev-vdW-DF2 single points on 3 structures in the DFT code, with a search for lower electronic states (147 atoms): 98 s on 16 vCPUs (AMD EPYC).", "RPBE single points on 3 structures in the DFT code, with a search for lower electronic states (147 atoms): 68 s on 16 vCPUs (AMD EPYC).", "HSE06-D3(BJ) single points on 3 structures in the DFT code, with a search for lower electronic states (147 atoms): 43 s on one H100.", "ωB97M-V single points on 3 structures in the DFT code, with a search for lower electronic states (147 atoms): 85 s on one H100.", "r²SCAN+rVV10 force constants by finite differences in the DFT code, 4 runs (145 to 147 atoms): 438 to 723 s each on 16 vCPUs (AMD EPYC, Intel Xeon).", "r²SCAN+rVV10 force constants by finite differences in the DFT code (2 atoms): 25 s on 8 vCPUs (AMD EPYC).", "single points of a molecule or a capped cluster in HSE06-D3(BJ), ωB97M-V, r²SCAN+rVV10, in a triple-zeta basis, in the DFT code, 7 runs (2 to 18 atoms): 3 to 24 s each on 8 vCPUs (AMD EPYC, AMD EPYC 9755, Intel Xeon).", "CCSD(T) of a molecule or a capped cluster in a triple-zeta basis, with MP2 in a quadruple-zeta one, in the DFT code, 6 runs (16 to 18 atoms): 44 to 98 s each on 16 vCPUs (AMD EPYC, AMD EPYC 9755, Intel Xeon).", "CCSD(T) of a molecule or a capped cluster in a triple-zeta basis, with MP2 in a quadruple-zeta one, in the DFT code (2 atoms): 4 s on 8 vCPUs (AMD EPYC)."]}